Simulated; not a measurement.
{"formula": "CoFeSe4", "space_group": "P2/m", "property": "magnetic moments under pressure", "method": {"name": "r²SCAN+rVV10, from cells of slightly less and more volume with the shape and atoms relaxed, at 0 K", "program": "dft", "known_error": "In our tests of r²SCAN on three strongly magnetic metals, the net moment's fall with pressure was within 12% of the measured one in two of them, but three times too small in YFe₂, and in 29 crystals whose d ln m/d ln V was 1 or more, another meta-GGA found no magnetic order in half, and typically differed by a factor of two in the rest."}, "notes": ["Its molecules, chains or layers are only weakly bound to one another, so the modulus, and any slope per GPa, is rough.", "The remaining notes are on the crystal's structure and ground state.", "Without a U, r²SCAN+rVV10 can turn an insulating sulfide or selenide with moments into a metal, as r²SCAN did GaV₄S₈ in our tests, though most such metals had no gap in HSE06 either.", "r²SCAN+rVV10 can give a metal moments that are too large, or that the real one lacks, and can choose the wrong order."], "caution": "The crystal's structure or ground state is in some doubt; see the notes after the results.", "structure": {"cell": {"a": 5.214, "b": 3.51, "c": 6.085, "beta": 90.29}, "sites": [["Co", "1a", 0, 0, 0], ["Fe", "1f", 0, 0.5, 0.5], ["Se", "2m", 0.2462, 0, 0.3279], ["Se", "2n", 0.2431, 0.5, 0.8412]], "relaxed_in": "r²SCAN+rVV10", "starting_structure": "a calculated one from the Alexandria database"}, "values": {"log_moment_slope_with_log_volume": 1.58, "hydrostatic_bulk_modulus_GPa": 44.0}, "ground_state": {"method": "r²SCAN+rVV10", "program": "dft", "energy_above_hull_meV_per_atom": 69, "magnetic_order": "antiferromagnetic"}, "notes_on_the_results": {"notes": ["With 2% less and more volume (steps of 0.02 in ln V), and the shape and atoms relaxed, in the same magnetic order, the pressure changes by +0.99 and −0.76 GPa, which is a bulk modulus of 44.0 GPa. Each 1% of volume changes a by 0.77%, b by 0.11% and c by 0.12%, and the angles too.", "The integral of the spin density's size, which is 0.50 μB per atom, changes by −2.70% when squeezed and by +3.63% when stretched, so d ln m/d ln V is 1.58.", "The remaining notes are on the crystal's structure and ground state.", "In its magnetic order, a distortion shifts atoms by up to 0.02 Å, which is averaged out in the structure that is given."]}, "run_times": {"this_property": ["r²SCAN+rVV10 relaxation in a fixed cell, 9 runs (24 atoms, 192 k-points, spin-polarised): from 2.1 min (3 steps) to 4.7 min (4 steps) on 16 vCPUs, summing to 26 min."]}}